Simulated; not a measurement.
{"formula": "RbNaCuF6", "space_group": "Ima2", "property": "Bader charges", "method": {"name": "r²SCAN, with Bader's analysis of the density", "program": "our DFT code", "known_error": "In our tests on over 100 crystals, our DFT code's and VASP's mean charges of an element differed by 0.01 e in the median, and by about 0.3 e at most, in perchlorates, where our DFT code's match a calculation with all the electrons."}, "notes": ["Sites are numbered by element in the order of the structure's list, and are given only where an element's atoms differ by 0.05 e or more.", "A Bader charge is not an oxidation state: in a salt it's usually smaller, and in an alloy it also counts how the atoms share the space.", "Our own script averages the atoms' charges, and gives any maximum of the density on a bond between two like atoms of a non-metal or metalloid to those atoms.", "Electrons between the atoms, as in an electride, count as an atom's unless the density has a maximum there.", "The remaining notes are on the crystal's structure and ground state.", "Without a U, r²SCAN can turn an insulating oxide or halide with moments into a metal.", "r²SCAN can give a metal moments that are too large, or that the real one lacks, and can choose the wrong order."], "structure": {"cell": {"a": 7.437, "b": 9.739, "c": 7.356}, "sites": [["Rb", "4b", 0.25, 0.1049, 0], ["Na", "4a", 0, 0, 0.4929], ["Cu", "4b", 0.25, 0.7491, 0.2443], ["F", "4b", 0.25, 0.1178, 0.4778], ["F", "4b", 0.25, 0.7005, 0.9941], ["F", "8c", 0.0802, 0.6202, 0.2774], ["F", "8c", 0.0799, 0.6226, 0.711]], "relaxed_in": "r²SCAN", "starting_structure": "a calculated one from the Alexandria database"}, "values": {"mean_charges_e": {"Rb": 0.93, "Na": 0.91, "Cu": 1.81, "F": -0.61}, "charges_of_unlike_sites_e": {"F1": -0.67, "F2": -0.61, "F3": -0.59, "F4": -0.59}, "mean_basin_volumes_Å3": {"Rb": 26.0, "Na": 8.3, "Cu": 6.5, "F": 15.3}}, "ground_state": {"method": "r²SCAN", "program": "our DFT code", "energy_above_hull_meV_per_atom": 56, "magnetic_order": "antiferromagnetic"}, "notes_on_the_results": {"notes": ["The remaining notes are on the crystal's structure and ground state.", "The crystal's relaxation began in space group Imma with 18 atoms in the primitive cell, and didn't keep that symmetry."]}, "run_times": {"this_property": ["Our DFT code, r²SCAN single point with Bader charges (36 atoms, 192 k-points, spin-polarised): 3.9 min on 16 vCPUs (Intel Xeon)."]}}